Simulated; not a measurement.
{"material": "amorphous Si₃₉Al₃₆B₂₅ oxide", "nominal_atomic_percent": {"Al": 13.36, "B": 9.28, "O": 62.89, "Si": 14.47}, "how_its_cells_were_made": "The learned potential PET-MAD-S 1.6 cooled 6 melts of about 98 atoms (starting temperature 4200 to 4500 K) at 110 to 120 K/ps, with its pressure corrected to DFT's, to 45% of their starting temperature, and then to 300 K in a few ps. VASP, in r²SCAN+rVV10 without spin, then relaxed each glass's atoms and volume at 0 K. Springs kept the hot anions from pairing. So fast a quench leaves more disorder than a real glass has, and the composition may really crystallise or unmix.", "caution": "Some of these results are doubtful; see the notes after them.", "cells": 6, "density": {"method": "The volume that VASP's r²SCAN+rVV10 gave after the learned potential's quench.", "known_error": "It was 4% from the measured density (root mean square) in 45 oxide glasses and dense films.", "caution": "Some of these results are doubtful; see the notes after them.", "g_per_cm3": 2.34, "notes_on_the_results": {"caution": ["In cell 4, 9.8% of the volume lies over 2.2 Å from any atom, where another cell of this glass has 2%. Such holes can put the density, the conductivity and the dielectric constants far under a dense film's."]}}, "thermal_conductivity": {"method": "Calculated by the harmonic theory of Allen and Feldman, in r²SCAN+rVV10 without spin, by our plane-wave PAW DFT code. That relaxed each cell's atoms again at its volume, to 0.003 eV/Å, and found its force constants by perturbation theory, at 500 eV and Γ. They were interpolated to 4×4×4 wavevectors, with the long-ranged forces of the Born charges. A mode's diffusivity sums its couplings to the others by the heat flux, and we gave that sum's delta function a Gaussian's standard deviation of 1.6 to 1.7 meV, which is four spacings of the lower half of the modes. The modes have Bose–Einstein statistics, and the structure is frozen at every temperature. Anharmonicity, the long free paths of sound waves, any electrons' heat and a film's interfaces are left out.", "known_error": "It usually reads low, and it failed its check on films. For about 55 bulk oxide glasses at room temperature, it gave a median 0.8 of the measured value, and 0.65 to 1.1 for eight in ten. About a quarter of those were measured as diffusivities, which we multiplied by our own heat capacities. For 19 oxide and nitride films the median was 0.8 too, but that range was 0.5 to 1.6, and it predicted the changes between one laboratory's films no better than assuming none. In–Zn and In–Ga–Zn oxides read 0.45 to 0.75, and no oxide of Hf or Zr could be checked. Other temperatures are nearly unchecked, and the cold values can be much lower still, as Si₃N₄'s was at 100 K.", "numerical_tests": "In tests on three to fourteen oxide cells each, other k-points, a higher cutoff or HSE06 moved the value at 300 K by under 2%. Twice the atoms moved Al₂O₃'s by 2%, and SiO₂'s by −1 ± 8%. VASP's force constants, with our own sum, agreed within 3% in two cells.", "at_300_k_w_per_m_k": 0.855, "its_standard_error_over_the_cells": 0.03, "by_cell_at_300_k_w_per_m_k": {"1": 0.944, "2": 0.823, "3": 0.848, "4": 0.823, "5": 0.915, "6": 0.778}, "thermal_diffusivity_at_300_k_mm2_per_s": 0.465, "by_temperature_w_per_m_k": {"100 K": 0.409, "150 K": 0.578, "200 K": 0.7, "250 K": 0.788, "300 K": 0.855, "400 K": 0.946, "500 K": 1.0, "600 K": 1.04}}, "minimum_thermal_conductivity": {"method": "Cahill and Pohl's formula, for comparison, with the speeds of sound from Voigt's averages of VASP's r²SCAN+rVV10 elastic constants. For those a learned potential proposed how the ions follow a strain.", "known_error": "For about 75 oxides and nitrides, the value at 300 K was a median 1.0 times the measured one, and 0.7 to 1.6 for eight in ten. Such cells' Young's moduli average about a fifth under the measured ones, so the speeds are probably a tenth low.", "longitudinal_and_transverse_speeds_km_per_s": [5.77, 3.35], "at_300_k_w_per_m_k": 1.1, "at_high_temperature_w_per_m_k": 1.2}, "thermodynamics": {"method": "Our harmonic sums over the same r²SCAN+rVV10 modes of our DFT code, at constant volume.", "known_error": "They weren't checked against measurements. They leave out anharmonicity, expansion, the glass transition and the configurational entropy.", "heat_capacity_j_per_g_k": {"100 K": 0.276, "150 K": 0.436, "200 K": 0.573, "250 K": 0.689, "300 K": 0.787, "400 K": 0.935, "500 K": 1.04, "600 K": 1.11}, "vibrational_entropy_at_300_k_j_per_k_and_mole_of_atoms": 13.9, "zero_point_energy_mev_per_atom": 106.0}, "vibrations": {"method": "Our sums over the same harmonic r²SCAN+rVV10 modes and Allen–Feldman diffusivities of our DFT code, with the cells pooled. A participation ratio is 1 where all atoms share a mode's energy equally.", "known_error": "They weren't checked against measurements. In four cells of various glasses, VASP's wavenumbers agreed within about 5 cm⁻¹ (root mean square). So small a cell describes the lowest band poorly, and overstates a localised mode's participation ratio.", "columns": ["per cent of the modes", "their mean diffusivity in mm²/s", "per cent of the conductivity at 300 K", "their mean participation ratio at Γ", "per cent of the infrared intensity at Γ, by the Born charges of every cell"], "by_wavenumber_per_cm": {"0 to 100": [5.4, 0.846, 16.3, 0.43, 0.1], "100 to 200": [12.0, 0.637, 26.7, 0.47, 0.7], "200 to 300": [12.1, 0.541, 21.1, 0.46, 2.0], "300 to 400": [11.8, 0.429, 14.7, 0.44, 4.4], "400 to 500": [9.9, 0.323, 8.0, 0.42, 6.8], "500 to 600": [7.8, 0.279, 4.6, 0.35, 5.7], "600 to 700": [8.0, 0.262, 3.6, 0.3, 7.3], "700 to 800": [7.5, 0.261, 2.7, 0.31, 8.2], "800 to 900": [4.9, 0.139, 0.7, 0.19, 8.0], "900 to 1000": [3.7, 0.105, 0.3, 0.11, 5.6], "1000 to 1100": [5.7, 0.136, 0.5, 0.13, 16.8], "1100 to 1200": [5.2, 0.205, 0.5, 0.12, 12.7], "1200 to 1300": [2.1, 0.154, 0.1, 0.08, 6.4], "1300 to 1400": [1.3, 0.092, 0.0, 0.05, 4.5], "1400 to 1500": [1.5, 0.153, 0.0, 0.05, 5.7], "1500 to 1600": [0.8, 0.105, 0.0, 0.04, 3.5], "1600 to 1700": [0.2, 0.041, 0.0, 0.02, 0.7], "1900 to 2000": [0.1, 0.028, 0.0, 0.02, 0.3], "2000 to 2100": [0.1, 0.016, 0.0, 0.02, 0.3]}}, "dielectric_response": {"method": "Perturbation theory in r²SCAN+rVV10 by our DFT code, on a shifted 2×2×2 mesh, with the ions' part from the harmonic modes at Γ. One soft mode can dominate that part in a cell, so these are medians over every cell.", "known_error": "These weren't themselves checked against measurements. In 356 oxide cells both constants were a median 2% above those of a method in VASP, whose static constant erred by about 25% against measured oxides. That one was 1.6 to 1.8 times too high for five of nine films with much La or Zr, and only 0.4 to 0.6 of the four highest measured constants, those of Nb₂O₅, SrTa₂O₆, LaLuO₃ and a bismuth borate.", "electronic_dielectric_constant": 2.3, "static_dielectric_constant": 4.88, "mean_born_charges_e": {"Al": 2.69, "B": 2.19, "O": -1.62, "Si": 3.18}}, "notes_on_the_results": {"caution": ["In these cells, as last relaxed in r²SCAN+rVV10 by our DFT code, boron has only two neighbours within 2 Å at 2 of 54 sites. The learned potential's fast quench often leaves such atoms, which a real glass needn't have. In r²SCAN+rVV10, cells with them typically have a harmonic mode at 1,800 to 2,100 cm⁻¹, which cells without them lack."]}, "run_times": ["r²SCAN+rVV10 relaxation, perturbation theory with a field and Allen–Feldman sums in our DFT code, 6 runs (97 to 100 atoms): 324 to 709 s each on 16 vCPUs (AMD EPYC)."]}